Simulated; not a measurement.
{"formula": "Zr4Ta2C5", "space_group": "C2/m", "property": "relaxed structure and formation energy", "method": {"name": "r²SCAN", "program": "dft", "known_error": "On alloys and other crystals with few anions or none in our tests, it missed measured formation enthalpies by 0.05 eV per atom and volumes by 1.5% on average. Its competing phases and elements may have used any of our builds. Put on one zero, their energies agreed within 0.13 meV per atom in nine of ten, but about one magnetic run in fifty ended in another state."}, "notes": ["A learned potential took the relaxation's first steps, and DFT finished it. No distortion of lower symmetry was looked for, except any that an order of spins or orbitals brings, so the crystal may be unstable against one.", "The values with spin–orbit coupling rest on a further run, with no atom moved. All the others leave it out.", "The hull is built from a list of measured and predicted phases of these elements, in the same method. Most of those were relaxed by a learned potential and then loosely by DFT, which in a few left the potential's cell as it was.", "In our tests the cohesive energies of 22 transition metals missed by 0.4 eV per atom on average, and a compound carries its elements' errors in proportion.", "The states at the Fermi level are averaged over about 0.1 eV.", "A label such as C1 counts that element's sites, in the structure's order.", "The formation energy is relative to ω-Zr (lower in r²SCAN than its usual form), bcc Ta and graphite.", "Our list of phases has no other structure of this formula, so none was compared."], "structure": {"cell": {"a": 5.711, "b": 9.749, "c": 5.692, "beta": 110.96}, "sites": [["Zr", "8j", 0.246, 0.1752, 0.2504], ["Ta", "4i", 0.2295, 0, 0.7725], ["C", "2a", 0, 0, 0], ["C", "4g", 0, 0.3395, 0], ["C", "4h", 0, 0.1579, 0.5]], "relaxed_in": "r²SCAN", "before_relaxation": {"source": "a calculated one, made by putting other elements into a structure from the Materials Project or the Crystallography Open Database and relaxing it with the learned potential PET-OMat", "space_group": "C2/m", "cell": {"a": 5.697, "b": 9.753, "c": 5.694, "beta": 110.86}, "sites": [["Zr", "8j", 0.2466, 0.1743, 0.2501], ["Ta", "4i", 0.231, 0, 0.7711], ["C", "2a", 0, 0, 0], ["C", "4g", 0, 0.338, 0], ["C", "4h", 0, 0.1585, 0.5]]}}, "values": {"formation_energy_eV_per_atom": -0.922, "energy_above_hull_meV_per_atom": 0, "cohesive_energy_eV_per_atom": 7.9, "band_gap_eV": 0.0, "states_at_fermi_level_per_eV_per_atom": 0.25, "unenhanced_sommerfeld_coefficient_mJ_per_K2_per_mol_of_atoms": 0.6, "density_g_per_cm3": 8.83, "volume_Å3_per_atom": 13.45, "magnetic_order": "none", "formation_energy_with_spin_orbit_eV_per_atom": -0.921, "band_gap_with_spin_orbit_eV": 0.0, "states_at_fermi_level_with_spin_orbit_per_eV_per_atom": 0.25, "dimensions_of_bonding": 3, "is_polar": false, "nearest_neighbours_Å": {"Ta–C": 2.15, "Zr–C": 2.27}, "neighbours": {"Zr": "5 C at 2.27 to 2.37 Å, 5 Ta at 3.17 to 3.49 Å and 7 Zr at 3.18 to 3.42 Å", "Ta": "5 C (1 at 2.15 and 4 at 2.25 Å), 10 Zr at 3.17 to 3.49 Å and 2 Ta at 3.25 and 3.27 Å", "C1": "2 Ta at 2.15 Å and 4 Zr at 2.34 Å", "C2": "2 Ta at 2.25 Å and 4 Zr (2 at 2.27 and 2 at 2.37 Å)", "C3": "2 Ta at 2.25 Å and 4 Zr (2 at 2.30 and 2 at 2.33 Å)"}, "lowest_mixture_of_other_formulas": [{"formula": "Zr5TaC6", "space_group": "C2/m", "share_of_atoms": 0.545, "formation_energy_eV_per_atom": -0.979, "structure_is_from": "Alexandria"}, {"formula": "Zr6C5", "space_group": "C2/m", "share_of_atoms": 0.25, "formation_energy_eV_per_atom": -0.975, "structure_is_from": "Alexandria"}, {"formula": "Ta2C", "space_group": "P-3m1", "share_of_atoms": 0.204, "formation_energy_eV_per_atom": -0.698, "structure_is_from": "the Materials Project"}], "energy_above_that_mixture_meV_per_atom": -1}, "notes_on_the_results": {"notes": ["Through its 5 C, Zr shares edges with 5 Zr and 3 Ta, and corners with 5 Zr (Zr–C–Zr 90 to 180°) and 4 Ta. Through its 5 C, Ta shares edges with 6 Zr and 2 Ta, and corners with 8 Zr and 1 Ta (Ta–C–Ta 180°).", "No lower state came from starting with parallel spins.", "Its electrons could fill whole bands, but these overlap the next by at least 1.58 eV."]}, "run_times": {"relaxation_and_ground_state": ["r²SCAN single point, 2 runs (11 atoms): 9 s (4×4×4 k-mesh, spin-polarised) and 11 s (216 k-points, light settings) on 4 vCPUs (AMD EPYC).", "r²SCAN single point, 3 runs (11 atoms): from 6 s (216 k-points, spin-polarised, light settings) to 8 s (576 k-points) on 16 vCPUs (AMD EPYC), summing to 20 s.", "r²SCAN relaxation, 2 runs (11 atoms): 11 s (256 k-points, 6 steps) and 27 s (576 k-points, 4 steps) on 16 vCPUs (AMD EPYC).", "r²SCAN single point with band energies (11 atoms, 288 k-points, bands at 454 k-points): 11 s on 16 vCPUs (AMD EPYC).", "r²SCAN single point with density of states (11 atoms, 5×5×5 k-mesh, 10×10×10 k-mesh for the density of states): 8 s on 16 vCPUs (AMD EPYC).", "r²SCAN+SOC single point with density of states (11 atoms, 5×5×5 k-mesh, 10×10×10 k-mesh for the density of states): 27 s on 16 vCPUs (AMD EPYC).", "Together these used 29 vCPU-minutes."]}}